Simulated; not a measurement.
{"material": "Ta(110) on MgTiO₃(0001) (ilmenite structure)", "family": "metal films on oxides and halides", "design": {"metal": "Ta(110)", "substrate": "MgTiO3(0001)"}, "interface": "Ta(110) on MgTiO₃(0001) (ilmenite structure)", "metal_structure": "bcc", "model": "A clean film on a clean face, at 0 K. It is strained to a common cell with at least six of its atoms to a layer, and never to a smaller one or a multiple of that, even where the two lattices match, so it usually meets the face at many different sites. The work of adhesion is the work to part them, or twice the metal's surface energy if that is less. The contact angle follows from it by the Young–Dupré equation.", "method": "r²SCAN+rVV10 with PAW at 450 eV, in the DFT code. The learned potential PET-MAD searched for the face's reconstruction and the film's placing, and DFT relaxed the lowest that it found, with the ceramic's lower half held and the film's outer layers rigid. There is no dipole correction. Each material's crystal and surface energy, and an insulator's band edges, were calculated once beforehand, and aren't among this design's timed runs.", "check_against_measurements": {"summary": "The work of adhesion was compared with published wetting, mostly read at second hand (Harding 1970, Ogino 1973, Li 1992, Gladkikh 2015, and others). Nearly all is of liquid drops, whose works were divided by 0.78, the median ratio of the liquids' measured tensions to the calculated surface energies. On 46 pairs, changes were 0.73 J/m² off, against 0.84 for predicting none, but changes of substrate alone were no better than predicting none, and Fe, Co and Ni on silica came out about 1 J/m² too low. So the least change is supported only for a change of metal. A single contact angle, fitted to all pairs, does better, at 0.60. Pairs that reacted in the laboratory were left out, though some are allowed here, such as Ti on MgO. The angle was not scored, and the height and the barrier are unchecked. Three pairs that were found later, on Y₂O₃ and BaTiO₃, were missed by 0.4 to 0.6 J/m², and leave those figures nearly as they are. Only 16 of the listed crystals were compared, so the rest are unchecked, as are films of Sb, Bi and compounds.", "properties": {"work of adhesion": {"bar": "missed, with an error in a change of 0.73 J/m² where at most 0.45 was allowed, and 73% of signs right where 80% were needed", "least_change_taken_as_resolved": "0.8 J/m²"}}, "failed": {"a work of adhesion's change between two substrates": "an error in a change of 0.68 J/m², against a bar of 0.45 and 0.60 for predicting no change"}}, "warnings": ["A barrier below about 1 eV may be no barrier at all, since r²SCAN's Fermi level stops near its own conduction edge, which lies up to 0.8 eV below HSE06's.", "There is no Hubbard U, and no spin unless the metal is a magnet, so electrons that pass to the oxide's cations are poorly described."], "work_of_adhesion_J_per_m2": 1.93, "work_to_part_J_per_m2": 1.93, "work_to_part_before_sides_relax_J_per_m2": 4.14, "work_to_part_by_PET_MAD_J_per_m2": 1.49, "given_back_as_sides_relax_J_per_m2": {"film": 0.15, "ceramic": 2.07}, "contact_angle_degrees": 109, "metal_surface_energy_J_per_m2": 2.86, "ceramic_surface_energy_mean_of_both_faces_J_per_m2": 1.4, "first_layer_above_highest_ceramic_atom_angstrom": 1.52, "first_layer_to_nearest_ceramic_atom": {"Ta–Mg": {"least_angstrom": 2.98, "mean_angstrom": 3.31, "film_atoms": 11, "film_atoms_near_the_least": 5, "near_means_within_angstrom": 0.35}, "Ta–O": {"least_angstrom": 2.06, "mean_angstrom": 2.14, "film_atoms": 11, "film_atoms_near_the_least": 11, "near_means_within_angstrom": 0.35}, "Ta–Ti": {"least_angstrom": 2.8, "mean_angstrom": 3.12, "film_atoms": 11, "film_atoms_near_the_least": 8, "near_means_within_angstrom": 0.35}}, "in_the_top_angstrom_of_a_cell_of_the_bare_face": "1 Mg and 3 O", "area_angstrom2": 88.1, "film_principal_strains": [0.0547, -0.011], "angle_as_laid_between_film_shortest_in_plane_bond_and_face_shortest_repeat_degrees": 7.6, "k_mesh": [3, 3, 1], "electron_barrier_with_HSE06_edges_eV": 0.48, "ceramic_HSE06_gap_on_its_mesh_eV": 5.34, "barrier_range_over_the_middle_atoms_eV": 0.74, "barrier_definition": "The bulk's HSE06 conduction edge, lined up on the electrostatic potential at the slab's middle atoms, less the slab's r²SCAN+rVV10 Fermi level. The range is the span of those atoms' line-ups. That span is between single sites of a thin, relaxed slab, and isn't the mean's error. In 173 test designs the innermost atoms alone moved the mean by at most about 0.25 eV.", "bulk_HSE06_and_r2SCAN_edges_seconds_on_16_CPUs": 20, "crystals": ["MgTiO₃ is indexed in R-3, with a = 5.043 Å, c = 13.833 Å, as DFT relaxed it. It started from the Crystallography Open Database's entry 9003758, which PET-MAD relaxed first."], "structure_relaxed_by_PET_MAD": {"cell_angstrom": [[7.565, 4.368, 0.0], [-5.043, 8.735, 0.0], [0.0, 0.0, 27.073]], "elements": ["Mg", "Mg", "Mg", "Mg", "O", "O", "O", "O", "O", "O", "O", "O", "O", "O", "O", "O", "Ti", "Ti", "Ti", "Ti", "Ti", "Ti", "Ti", "Ti", "O", "O", "O", "O", "O", "O", "O", "O", "O", "O", "O", "O", "Mg", "Mg", "Mg", "Mg", "Mg", "Mg", "Mg", "Mg", "O", "O", "O", "O", "O", "O", "O", "O", "O", "O", "O", "O", "Ti", "Ti", "Ti", "Ti", "Ti", "Ti", "Ti", "Ti", "O", "O", "O", "O", "O", "O", "O", "O", "O", "O", "O", "O", "Mg", "Mg", "Mg", "Mg", "Ta", "Ta", "Ta", "Ta", "Ta", "Ta", "Ta", "Ta", "Ta", "Ta", "Ta", "Ta", "Ta", "Ta", "Ta", "Ta", "Ta", "Ta", "Ta", "Ta", "Ta", "Ta", "Ta", "Ta", "Ta", "Ta", "Ta", "Ta", "Ta", "Ta", "Ta", "Ta", "Ta", "Ta", "Ta", "Ta", "Ta", "Ta", "Ta", "Ta", "Ta", "Ta", "Ta", "Ta"], "positions_angstrom": [[-0.003, 5.821, 5.5], [2.519, 10.188, 5.5], [-2.524, 10.188, 5.5], [5.041, 5.821, 5.5], [0.969, 7.41, 5.79], [-4.074, 7.41, 5.79], [3.491, 3.042, 5.79], [-1.552, 3.042, 5.79], [3.179, 5.868, 5.789], [-1.865, 5.868, 5.789], [0.657, 10.236, 5.789], [0.657, 1.501, 5.789], [3.41, 8.552, 5.789], [-1.633, 8.552, 5.789], [5.932, 4.185, 5.789], [0.888, 4.185, 5.789], [5.041, 8.733, 6.62], [-0.002, 8.733, 6.62], [2.52, 13.101, 6.62], [2.52, 4.366, 6.62], [2.52, 7.278, 7.114], [-2.523, 7.278, 7.114], [-0.002, 11.646, 7.114], [-0.002, 2.91, 7.114], [1.566, 8.661, 7.987], [-3.477, 8.661, 7.987], [4.088, 4.294, 7.987], [-0.956, 4.294, 7.987], [1.8, 5.76, 7.987], [-3.243, 5.76, 7.987], [-0.721, 10.128, 7.987], [-0.721, 1.392, 7.987], [4.195, 7.413, 7.987], [-0.848, 7.413, 7.987], [1.673, 11.781, 7.987], [1.673, 3.046, 7.987], [-0.0, 5.824, 8.915], [2.522, 10.191, 8.915], [2.522, 1.456, 8.915], [5.043, 5.824, 8.915], [-2.536, 4.371, 9.316], [0.017, 8.758, 9.324], [0.015, -0.002, 9.317], [2.487, 4.348, 9.316], [-1.615, 5.737, 10.528], [0.935, 10.127, 10.6], [0.935, 1.396, 10.599], [3.404, 5.728, 10.482], [0.827, 4.444, 10.559], [3.34, 8.799, 10.606], [-1.625, 8.863, 10.536], [5.952, 4.486, 10.441], [0.74, 7.212, 10.532], [3.301, 11.623, 10.532], [3.265, 2.918, 10.611], [5.717, 7.248, 10.445], [2.471, 7.221, 11.35], [-2.493, 7.27, 11.273], [0.026, 11.71, 11.427], [-0.093, 2.865, 11.386], [-0.032, 5.69, 12.018], [2.462, 10.209, 12.09], [-2.471, 10.294, 12.036], [5.089, 5.765, 11.706], [4.059, 7.132, 12.791], [-0.932, 7.233, 12.68], [1.556, 11.843, 12.673], [1.449, 3.045, 12.808], [1.674, 8.53, 12.78], [-3.102, 8.582, 12.65], [4.241, 4.29, 12.86], [-0.968, 4.112, 12.658], [1.783, 5.904, 12.713], [-3.261, 6.014, 12.647], [-0.596, 10.309, 12.846], [-0.814, 1.49, 12.866], [4.9, 8.688, 11.856], [-0.025, 8.712, 11.818], [2.662, 13.15, 11.86], [2.536, 4.372, 11.822], [1.866, 12.188, 14.701], [2.966, 15.241, 14.507], [3.949, 10.347, 14.695], [4.807, 13.227, 14.684], [6.191, 15.976, 14.501], [-0.179, 14.451, 14.467], [6.174, 8.595, 14.708], [6.979, 11.357, 14.72], [0.668, 9.609, 14.599], [9.104, 9.459, 14.663], [2.821, 7.721, 14.489], [0.164, 12.019, 16.838], [1.364, 14.825, 16.866], [2.25, 10.046, 16.929], [3.401, 12.832, 16.976], [4.591, 15.625, 16.874], [3.244, 5.324, 16.832], [4.351, 8.079, 16.896], [5.494, 10.856, 16.982], [6.656, 13.623, 16.888], [7.598, 8.885, 16.965], [8.758, 11.658, 16.912], [1.829, 12.448, 19.243], [2.975, 15.227, 19.243], [3.892, 10.462, 19.243], [5.038, 13.242, 19.243], [6.185, 16.021, 19.243], [-0.234, 14.433, 19.243], [5.955, 8.477, 19.243], [7.102, 11.256, 19.243], [0.683, 9.668, 19.243], [9.165, 9.271, 19.243], [2.746, 7.683, 19.243], [0.224, 12.05, 21.573], [1.371, 14.83, 21.573], [2.288, 10.065, 21.573], [3.434, 12.845, 21.573], [4.58, 15.624, 21.573], [3.204, 5.301, 21.573], [4.351, 8.08, 21.573], [5.497, 10.859, 21.573], [6.643, 13.639, 21.573], [7.56, 8.874, 21.573], [8.706, 11.654, 21.573]]}, "structure_relaxed_by_DFT": {"cell_angstrom": [[7.565, 4.368, 0.0], [-5.043, 8.735, 0.0], [0.0, 0.0, 27.073]], "elements": ["Mg", "Mg", "Mg", "Mg", "O", "O", "O", "O", "O", "O", "O", "O", "O", "O", "O", "O", "Ti", "Ti", "Ti", "Ti", "Ti", "Ti", "Ti", "Ti", "O", "O", "O", "O", "O", "O", "O", "O", "O", "O", "O", "O", "Mg", "Mg", "Mg", "Mg", "Mg", "Mg", "Mg", "Mg", "O", "O", "O", "O", "O", "O", "O", "O", "O", "O", "O", "O", "Ti", "Ti", "Ti", "Ti", "Ti", "Ti", "Ti", "Ti", "O", "O", "O", "O", "O", "O", "O", "O", "O", "O", "O", "O", "Mg", "Mg", "Mg", "Mg", "Ta", "Ta", "Ta", "Ta", "Ta", "Ta", "Ta", "Ta", "Ta", "Ta", "Ta", "Ta", "Ta", "Ta", "Ta", "Ta", "Ta", "Ta", "Ta", "Ta", "Ta", "Ta", "Ta", "Ta", "Ta", "Ta", "Ta", "Ta", "Ta", "Ta", "Ta", "Ta", "Ta", "Ta", "Ta", "Ta", "Ta", "Ta", "Ta", "Ta", "Ta", "Ta", "Ta", "Ta"], "positions_angstrom": [[-0.003, 5.821, 5.5], [2.519, 10.188, 5.5], [-2.524, 10.188, 5.5], [5.041, 5.821, 5.5], [0.969, 7.41, 5.79], [-4.074, 7.41, 5.79], [3.491, 3.042, 5.79], [-1.552, 3.042, 5.79], [3.179, 5.868, 5.789], [-1.865, 5.868, 5.789], [0.657, 10.236, 5.789], [0.657, 1.501, 5.789], [3.41, 8.552, 5.789], [-1.633, 8.552, 5.789], [5.932, 4.185, 5.789], [0.888, 4.185, 5.789], [5.041, 8.733, 6.62], [-0.002, 8.733, 6.62], [2.52, 13.101, 6.62], [2.52, 4.366, 6.62], [2.52, 7.278, 7.114], [-2.523, 7.278, 7.114], [-0.002, 11.646, 7.114], [-0.002, 2.91, 7.114], [1.566, 8.661, 7.987], [-3.477, 8.661, 7.987], [4.088, 4.294, 7.987], [-0.956, 4.294, 7.987], [1.8, 5.76, 7.987], [-3.243, 5.76, 7.987], [-0.721, 10.128, 7.987], [-0.721, 1.392, 7.987], [4.195, 7.413, 7.987], [-0.848, 7.413, 7.987], [1.673, 11.781, 7.987], [1.673, 3.046, 7.987], [0.0, 5.824, 8.915], [2.522, 10.191, 8.915], [2.522, 1.456, 8.915], [5.043, 5.824, 8.915], [-2.52, 4.36, 9.295], [0.007, 8.741, 9.297], [0.014, 0.01, 9.313], [2.498, 4.359, 9.312], [-1.594, 5.716, 10.506], [0.897, 10.125, 10.56], [0.922, 1.388, 10.612], [3.432, 5.76, 10.476], [0.881, 4.454, 10.583], [3.368, 8.818, 10.564], [-1.644, 8.859, 10.493], [5.934, 4.464, 10.482], [0.743, 7.228, 10.499], [3.266, 11.616, 10.507], [3.255, 2.919, 10.615], [5.775, 7.253, 10.456], [2.472, 7.265, 11.367], [-2.5, 7.264, 11.252], [0.024, 11.661, 11.402], [-0.018, 2.872, 11.51], [0.029, 5.743, 11.929], [2.503, 10.199, 11.986], [-2.557, 10.291, 12.013], [5.131, 5.84, 11.689], [4.148, 7.178, 12.815], [-0.93, 7.226, 12.646], [1.522, 11.761, 12.687], [1.637, 3.261, 13.045], [1.646, 8.58, 12.748], [-3.117, 8.534, 12.61], [4.284, 4.303, 12.805], [-0.921, 4.144, 12.707], [1.852, 5.999, 12.758], [-3.245, 5.987, 12.625], [-0.65, 10.304, 12.839], [-0.864, 1.434, 12.913], [4.974, 8.708, 11.795], [-0.061, 8.724, 11.783], [2.622, 13.115, 11.862], [2.589, 4.439, 11.806], [1.837, 12.25, 14.695], [2.947, 15.189, 14.493], [3.866, 10.334, 14.638], [4.786, 13.196, 14.627], [6.061, 15.97, 14.428], [-0.2, 14.408, 14.472], [6.02, 8.551, 14.674], [6.996, 11.34, 14.673], [0.673, 9.631, 14.523], [9.056, 9.346, 14.589], [2.761, 7.634, 14.452], [0.118, 11.982, 16.775], [1.322, 14.783, 16.822], [2.21, 9.996, 16.856], [3.364, 12.798, 16.919], [4.544, 15.603, 16.826], [3.17, 5.266, 16.756], [4.289, 8.021, 16.833], [5.435, 10.832, 16.884], [6.605, 13.606, 16.792], [7.539, 8.855, 16.873], [8.703, 11.632, 16.838], [1.779, 12.403, 19.106], [2.926, 15.182, 19.106], [3.842, 10.418, 19.106], [4.989, 13.197, 19.106], [6.135, 15.976, 19.106], [-0.284, 14.388, 19.106], [5.906, 8.432, 19.106], [7.052, 11.212, 19.106], [0.633, 9.623, 19.106], [9.115, 9.226, 19.106], [2.696, 7.638, 19.106], [0.175, 12.006, 21.436], [1.321, 14.785, 21.436], [2.238, 10.02, 21.436], [3.384, 12.8, 21.436], [4.53, 15.579, 21.436], [3.155, 5.256, 21.436], [4.301, 8.035, 21.436], [5.447, 10.815, 21.436], [6.593, 13.594, 21.436], [7.51, 8.829, 21.436], [8.656, 11.609, 21.436]]}, "run_times": ["search of a film's placings with PET-MAD (124 atoms): 133 s on 16 vCPUs (AMD EPYC).", "r²SCAN+rVV10 relaxation of a slab, 6 runs (44 to 124 atoms): 50 to 1,030 s each on 16 vCPUs (AMD EPYC, Intel Xeon).", "r²SCAN+rVV10 levels of a slab (124 atoms): 107 s on 16 vCPUs (AMD EPYC)."]}